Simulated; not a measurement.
{"guest": "Ga", "face": "TiN(100)", "about": "Ga in place of N, from the face inwards. That bears on whether it gathers at the face of a growing film of TiN, or is buried in it.", "method": "Plane-wave PAW DFT in VASP 6.6.1, with its usual datasets at 450 eV. rev-vdW-DF2 made the structures, from the proposals of the learned potential PET-MAD. RPBE, BEEF-vdW and r²SCAN+rVV10 are single points on those, with all lengths scaled to each one's own lattice. The face is an ideal one, in a small cell with no other defect, and energies are electronic unless they say otherwise. The slab is Ti48N48, 10.6 Å thick with its lowest 32 atoms held, in a cell of 0.72 nm² by 24.1 Å. Its k-mesh is 3×3 for structures and 4×4 shifted for energies, which are extrapolated from a Gaussian smearing of 0.2 eV, and have a dipole correction. The slab's runs have no spin, and each state was tested for a magnet from one start in rev-vdW-DF2. Against rev-vdW-DF2's, lengths are +1.1% in RPBE, +0.6% in BEEF-vdW, +0.0% in r²SCAN+rVV10. The guest is counted from GaH3 less 3/2 H2, in the gas, and the atom that it replaces from NH3 less 3/2 H2, in the gas, which needn't be in equilibrium with this compound.", "search": "One N atom was replaced in each of 3 of its planes. At each site, PET-MAD relaxed 32 starts up to 1.5 Å off the site, and DFT the lowest one or two that stayed within 2.4 Å of it and left the other atoms on theirs. Any structure in which whole planes of the film had slid was set aside, even if lower, since these values are for the unfaulted film. The guest may be lower between the atoms, on top of the face, or where a neighbour has filled the site, none of which is sought here, and nor is any barrier.", "known_errors": ["Our check against measurements, mostly quoted ones, had only lone atoms in pure metals, with no halogen and only two on a lattice site. It added the interstitials' zero-point energies. For the deepest H's energy against the enthalpy of solution in the bulk, in 14 cases (H), rev-vdW-DF2 was off by a mean 0.11 eV (24% of their mean size), and by 21% in the changes between them, which met our mark. The first figure is 42% in RPBE, 52% in BEEF-vdW and 23% in r²SCAN+rVV10. For the face's state against the deepest, beside the enthalpy of segregation, in 15 cases (C, S, Si and H), rev-vdW-DF2 was off by a mean 0.29 eV (23% of their mean size), and by 56% in the changes between them, which missed our mark. The first figure is 25% in RPBE, 25% in BEEF-vdW and 30% in r²SCAN+rVV10. Those on a lattice site were off by 0.70 eV (50%) and 0.75 eV (79%), against measurements that we had marked beforehand as weak.", "In random samples, the differences between a case's states and tops moved by a mean 0.01 eV (1% of their mean size) and at most 0.10 eV, in 174 cases, with two more k-points each way in rev-vdW-DF2. Lone atoms' formation energies then moved by a mean 0.01 eV (1% of their mean size) and at most 0.14 eV, in 171 cases. The Bader charges' grid wasn't tested.", "Our DFT code, a second code with its own datasets, differed on the energies between states and tops by a mean 0.02 eV (1% of their mean size) and at most 0.14 eV, in 122 cases, and in r²SCAN+rVV10 by a mean 0.02 eV (1% of their mean size) and at most 0.15 eV, in 122 cases. It didn't repeat the formation energies.", "On lattice sites, a larger slab moved those differences in rev-vdW-DF2 by a mean 0.11 eV (13% of their mean size) and at most 0.53 eV, in 18 cases, and the formation energies by a mean 0.09 eV (5% of their mean size) and at most 0.59 eV, in 20 cases.", "Between the atoms, a larger slab moved those differences in rev-vdW-DF2 by a mean 0.08 eV (4% of their mean size) and at most 0.37 eV, in 9 cases, and the formation energies by a mean 0.05 eV (4% of their mean size) and at most 0.20 eV, in 9 cases.", "With three times the starts, on the same potential, 1 of 119 states and 1 of 15 tops were new or over 0.05 eV lower."], "sites": [{"site_under_the_outermost_atoms_Å": 0.0, "the_guest_lies": "beside or over the vacancy, rather than in it", "formation_energy_eV": {"rev-vdW-DF2": 0.7, "RPBE": 0.46, "BEEF-vdW": 0.59, "r²SCAN+rVV10": 0.72, "range": "0.26 eV, 42% of their mean size", "signs": "agree"}, "energy_over_that_at_4.3_Å_eV": {"rev-vdW-DF2": -4.46, "RPBE": -4.4, "BEEF-vdW": -4.5, "r²SCAN+rVV10": -4.64, "range": "0.24 eV, 5% of their mean size", "signs": "agree"}, "in_rev-vdW-DF2": {"move_off_the_site_Å": 1.3, "height_over_the_clean_face's_outermost_atoms_Å": 1.3, "nearest_neighbours_Å": {"Ti": [2.64, 2.64, 2.64, 2.64]}, "bader_charge_e": -0.83, "largest_move_of_a_film_atom_Å": 0.14, "it_and_its_neighbours_Å": "Ga 0.00 0.00 1.30; Ti -2.23 0.00 -0.10; Ti 0.00 2.23 -0.10; Ti 2.23 0.00 -0.10; Ti 0.00 -2.23 -0.10"}}, {"site_under_the_outermost_atoms_Å": 2.1, "the_guest_lies": "in the site", "formation_energy_eV": {"rev-vdW-DF2": 4.86, "RPBE": 4.62, "BEEF-vdW": 4.81, "r²SCAN+rVV10": 5.0, "range": "0.38 eV, 8% of their mean size", "signs": "agree"}, "energy_over_that_at_4.3_Å_eV": {"signs": "agree"}, "in_rev-vdW-DF2": {"move_off_the_site_Å": 0.21, "height_over_the_clean_face's_outermost_atoms_Å": -1.93, "nearest_neighbours_Å": {"Ti": [2.28, 2.3, 2.3, 2.3, 2.3, 2.43]}, "bader_charge_e": -0.9, "largest_move_of_a_film_atom_Å": 0.52, "it_and_its_neighbours_Å": "Ga 0.00 0.00 -1.93; Ti 0.00 0.00 0.35; Ti 2.29 0.00 -2.20; Ti 0.00 2.29 -2.20; Ti -2.29 0.00 -2.20; Ti 0.00 -2.29 -2.20; Ti 0.00 0.00 -4.36"}}, {"site_under_the_outermost_atoms_Å": 4.3, "the_guest_lies": "in the site", "formation_energy_eV": {"rev-vdW-DF2": 5.16, "RPBE": 4.86, "BEEF-vdW": 5.09, "r²SCAN+rVV10": 5.36, "range": "0.50 eV, 10% of their mean size", "signs": "agree"}, "in_rev-vdW-DF2": {"move_off_the_site_Å": 0.08, "height_over_the_clean_face's_outermost_atoms_Å": -4.22, "nearest_neighbours_Å": {"Ti": [2.29, 2.29, 2.29, 2.29, 2.3, 2.32]}, "bader_charge_e": -0.9, "largest_move_of_a_film_atom_Å": 0.3, "it_and_its_neighbours_Å": "Ga 0.00 0.00 -4.22; Ti 2.29 0.00 -4.18; Ti 0.00 2.29 -4.18; Ti -2.29 0.00 -4.18; Ti 0.00 -2.29 -4.18; Ti 0.00 0.00 -6.52; Ti 0.00 0.00 -1.90"}}], "doubts": ["Some of these results are doubtful; see the notes after them."], "notes_on_the_results": {"doubts": ["The state at 0.0 Å may be a magnet, as its test with spin gave no usable energy.", "The state at 2.1 Å may be a magnet, as its test with spin gave no usable energy."]}, "run_times": ["rev-vdW-DF2 single points on a crystal at several volumes in VASP (2 atoms): 486 s on 16 vCPUs (AMD EPYC).", "RPBE single points on a crystal at several volumes in VASP (2 atoms): 38 s on 16 vCPUs (AMD EPYC).", "BEEF-vdW single points on a crystal at several volumes in VASP (2 atoms): 399 s on 16 vCPUs (AMD EPYC).", "r²SCAN+rVV10 single points on a crystal at several volumes in VASP (2 atoms): 128 s on 16 vCPUs (AMD EPYC).", "a search with the learned potential PET-MAD, 4 runs (96 atoms): 50 to 84 s each on 16 vCPUs (AMD EPYC).", "rev-vdW-DF2 relaxation of a slab in VASP, with the learned potential PET-MAD choosing the steps, 5 runs (96 atoms): 2,217 to 8,209 s each on 16 vCPUs (AMD EPYC).", "rev-vdW-DF2 single point on a slab in VASP, with Bader's charges by critic2, 4 runs (96 atoms): 1,274 to 6,272 s each on 16 vCPUs (AMD EPYC, Intel Xeon).", "RPBE, BEEF-vdW and r²SCAN+rVV10 single points on a slab in VASP, 4 runs (96 atoms): 5,746 to 17,005 s each on 16 vCPUs (AMD EPYC, Intel Xeon).", "rev-vdW-DF2 test for spin in VASP, 4 runs (96 atoms): 16,120 to 29,441 s each on 16 vCPUs (AMD EPYC).", "rev-vdW-DF2 relaxation of a molecule, and its single points in four functionals, in VASP, 3 runs (2 to 4 atoms): 132 to 321 s each on 16 vCPUs (AMD EPYC, Intel Xeon)."]}